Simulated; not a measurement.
{"series": "Permittivity and gap: perovskite AZrO₃ with 1 Y for Zr and 1 Ta for Zr in 8 formula units, in the lowest arrangement found, stress-free", "what_changes": "A", "about": "These values are gathered from the members' own records, and the series may have further members that aren't given here. A pair of members is compared in the methods that have both. The methods disagree on it if two put it in opposite orders, each by more than any stated margin, and it's otherwise too close to tell if one is within that margin. Signs are counted likewise. A percentage is null where the mean size is within the margin. Agreement between methods doesn't show that they're right.", "quantities": [{"quantity": "1000 over the mean static permittivity", "methods_and_checks": ["DFT in VASP at 0 K, in small ordered cells, from structures that the learned potential PET-MAD proposed. Each functional has its own relaxations. A ferroelectric cell's permittivity is that of one frozen domain. So a dopant or strain that makes it more polar can lower it here, and yet raise it at room temperature, by bringing the Curie point nearer. No such permittivity has a check against measurements. Of the checks against measurements that bear on such cells, r²SCAN+rVV10 passed 2 and missed 1, as the members' records say. It missed the check of changes with doping and alloying. A doped cell is one arrangement in one shape of cell, either of which can decide the sign of a change."], "members": [{"member": "Ba", "note": "As the cell repeats, its added Ta and Y atoms form endless rows of sites under 4 Å apart.", "r²SCAN+rVV10": 17.5, "PBEsol": 14.7, "LDA": 17.9}, {"member": "Sr", "note": "As the cell repeats, its added Ta and Y atoms form endless rows of sites under 4 Å apart.", "r²SCAN+rVV10": 25.4, "PBEsol": 23.0, "LDA": 27.1}], "agreement": {"margin": 0.4, "all methods": {"on_each_member's_sign": {"agree": 2, "disagree": 0}, "on_each_pair's_order": {"agree": 1, "disagree": 0}}, "PBEsol against r²SCAN+rVV10": {"on_each_member's_sign": {"agree": 2, "disagree": 0}, "on_each_pair's_order": {"agree": 1, "disagree": 0}, "mean_difference": -2.6, "mean_absolute_difference_as_percent_of_the_mean_size": 12.1, "mean_absolute_difference_in_changes_between_members_as_percent_of_their_mean_size": 5.1}, "LDA against r²SCAN+rVV10": {"on_each_member's_sign": {"agree": 2, "disagree": 0}, "on_each_pair's_order": {"agree": 1, "disagree": 0}, "mean_difference": 1.05, "mean_absolute_difference_as_percent_of_the_mean_size": 4.9, "mean_absolute_difference_in_changes_between_members_as_percent_of_their_mean_size": 16.5}}}, {"quantity": "the permittivity between fields of ±1 MV/cm along the most polarisable axis", "methods_and_checks": ["DFT in VASP at 0 K, in small ordered cells, from structures that the learned potential PET-MAD proposed. Each functional has its own relaxations. For such cells it has no check against measurements. A doped cell is one arrangement in one shape of cell, either of which can decide the sign of a change."], "members": [{"member": "Ba", "note": "As the cell repeats, its added Ta and Y atoms form endless rows of sites under 4 Å apart.", "r²SCAN+rVV10": 60.9, "PBEsol": 71.5, "LDA": 60.1}, {"member": "Sr", "note": "As the cell repeats, its added Ta and Y atoms form endless rows of sites under 4 Å apart.", "r²SCAN+rVV10": 44.2, "PBEsol": 50.0, "LDA": 41.8}], "agreement": {"margin": 1.8, "all methods": {"on_each_member's_sign": {"agree": 2, "disagree": 0}, "on_each_pair's_order": {"agree": 1, "disagree": 0}}, "PBEsol against r²SCAN+rVV10": {"on_each_member's_sign": {"agree": 2, "disagree": 0}, "on_each_pair's_order": {"agree": 1, "disagree": 0}, "mean_difference": 8.2, "mean_absolute_difference_as_percent_of_the_mean_size": 15.6, "mean_absolute_difference_in_changes_between_members_as_percent_of_their_mean_size": 28.7}, "LDA against r²SCAN+rVV10": {"on_each_member's_sign": {"agree": 2, "disagree": 0}, "on_each_pair's_order": {"agree": 1, "disagree": 0}, "mean_difference": -1.6, "mean_absolute_difference_as_percent_of_the_mean_size": 3.0, "mean_absolute_difference_in_changes_between_members_as_percent_of_their_mean_size": 9.6}}}, {"quantity": "the gap, in eV", "methods_and_checks": ["DFT in VASP at 0 K, in small ordered cells, from structures that the learned potential PET-MAD proposed. Each functional has its own relaxations, but for the hybrids and any G₀W₀, which are on the r²SCAN+rVV10 structures. Of the checks against measurements that bear on such cells, HSE06 passed 1 and missed none, as the members' records say. A doped cell is one arrangement in one shape of cell, either of which can decide the sign of a change."], "members": [{"member": "Ba", "note": "As the cell repeats, its added Ta and Y atoms form endless rows of sites under 4 Å apart.", "r²SCAN+rVV10": 3.37, "PBEsol": 2.85, "LDA": 2.81, "HSE06": 4.41, "dielectric-dependent hybrid": 4.75}, {"member": "Sr", "note": "As the cell repeats, its added Ta and Y atoms form endless rows of sites under 4 Å apart.", "r²SCAN+rVV10": 3.65, "PBEsol": 3.13, "LDA": 3.09, "HSE06": 4.75, "dielectric-dependent hybrid": 5.19}], "agreement": {"margin": 0.02, "all methods": {"on_each_member's_sign": {"agree": 2, "disagree": 0}, "on_each_pair's_order": {"agree": 1, "disagree": 0}}, "PBEsol against r²SCAN+rVV10": {"on_each_member's_sign": {"agree": 2, "disagree": 0}, "on_each_pair's_order": {"agree": 1, "disagree": 0}, "mean_difference": -0.52, "mean_absolute_difference_as_percent_of_the_mean_size": 14.8, "mean_absolute_difference_in_changes_between_members_as_percent_of_their_mean_size": 0.0}, "LDA against r²SCAN+rVV10": {"on_each_member's_sign": {"agree": 2, "disagree": 0}, "on_each_pair's_order": {"agree": 1, "disagree": 0}, "mean_difference": -0.56, "mean_absolute_difference_as_percent_of_the_mean_size": 16.0, "mean_absolute_difference_in_changes_between_members_as_percent_of_their_mean_size": 0.0}, "HSE06 against r²SCAN+rVV10": {"on_each_member's_sign": {"agree": 2, "disagree": 0}, "on_each_pair's_order": {"agree": 1, "disagree": 0}, "mean_difference": 1.07, "mean_absolute_difference_as_percent_of_the_mean_size": 30.5, "mean_absolute_difference_in_changes_between_members_as_percent_of_their_mean_size": 21.4}, "dielectric-dependent hybrid against r²SCAN+rVV10": {"on_each_member's_sign": {"agree": 2, "disagree": 0}, "on_each_pair's_order": {"agree": 1, "disagree": 0}, "mean_difference": 1.46, "mean_absolute_difference_as_percent_of_the_mean_size": 41.6, "mean_absolute_difference_in_changes_between_members_as_percent_of_their_mean_size": 57.1}}}]}